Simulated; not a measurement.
{"title": "HF breaking the Si–N back bond of (*N)₃SiF, with NH₃ as the proton's relay, on amorphous Si₃N₄ with 4.3 NH₂ and 4.3 NH per nm², at site 1", "sort": "cleavage of a back bond", "process": "chemical etching, by neutral molecules or atoms in a vacuum, with no ions, light or solvent", "equation": "(*N)₃SiF + HF(g) + NH₃(g) → (*N)₂SiF₂ + *NH + NH₃(g)", "notation": "A star marks an atom that is bound to the rest of the solid, a dot a dangling bond, and (g) one molecule or atom in the gas.", "surface": "amorphous Si₃N₄ with 4.3 NH₂ and 4.3 NH per nm². On the reacting Si atom, F took the place of NH₂. The values are those of this slab's site 1 alone, and a glass's other sites can differ widely, even with the same formula.", "molecules": ["HF, hydrogen fluoride", "NH₃, ammonia"], "series": [{"series": "A molecule breaks one of a surface atom's bonds (the etchant: HF; the surface: amorphous Si₃N₄ with 4.3 NH₂ and 4.3 NH per nm²; the site: 1; the bond: to *N (a back bond); the atom's end groups: F; the atom's bonds to the solid: 3)", "what_changes": "the proton's relay", "here": "NH₃"}, {"series": "A molecule breaks one of a surface atom's bonds (the etchant: HF; the proton's relay: NH₃; the surface: amorphous Si₃N₄ with 4.3 NH₂ and 4.3 NH per nm²; the site: 1; the bond: to *N (a back bond); the atom's bonds to the solid: 3)", "what_changes": "the atom's end groups", "here": "F"}, {"series": "A molecule breaks one of a surface atom's bonds (the etchant: HF; the proton's relay: NH₃; the atom's end groups: F; the atom's bonds to the solid: 3; the kind of bond: one to the solid)", "what_changes": "the surface and its site, and where an atom has unlike bonds the one that breaks", "here": "amorphous Si₃N₄ with 4.3 NH₂ and 4.3 NH per nm²; site 1; (*N)₃SiF; bond to *N (a back bond)"}, {"series": "A molecule breaks one of a surface atom's bonds (the etchant: HF; the proton's relay: NH₃; the surface: amorphous Si₃N₄ with 4.3 NH₂ and 4.3 NH per nm²; the site: 1; the atom's end groups at first: F; the kind of bond: one to the solid; the earlier steps' gas: HF)", "what_changes": "the number of earlier steps on that atom", "here": "0, (*N)₃SiF, bond to *N (a back bond)"}], "method": {"slab": "The slab was cut from a glass that learned NEP potentials quenched from the melt, and that r²SCAN+rVV10 relaxed to zero stress. Its lower part is held, and the cut bonds there are capped with H. The learned PET-MAD-S 1.6 annealed both the glass and the slab's top, and r²SCAN+rVV10 then chose among several forms. For this record DFT relaxed all but the 39 held atoms of the slab's 103 (Si₃₁N₄₅H₂₆F), in a periodic cell of 10.73 by 10.87 Å at 87° (1.16 nm²) that is 25 Å high. The cell's sides and the held atoms' places were set beforehand, with our DFT code, another plane-wave PAW code.", "dft": "Plane-wave PAW DFT in VASP 6.6.1, with a cutoff of 500 eV, the Γ point alone, Gaussian smearing of 0.01 eV and a dipole correction. Each gas is one molecule in a box, at the same cutoff. The PAW datasets are VASP's F_GW_new, H_GW, N_GW_new and Si, whose projectors are applied in real space on slabs. Structures were converged on r²SCAN+rVV10's own forces, to 0.03 eV/Å unless a doubt says otherwise, by our optimiser, in which a learned potential only chooses the next point. Each energy is then a single point from a fresh start, with its total moment held at a whole number. Where a closed shell on a slab had orbitals that polarise easily, or a narrow gap, a start with opposed moments was tried too, and a triplet if that won, if the gap was narrow or, in r²SCAN+rVV10, if one atom had filled and empty levels close together. A molecule with a small gap was tried at other total moments. Other methods began from r²SCAN+rVV10's moments, and on a slab kept an open shell's total. The lowest state is given, and that search can miss a lower one. The values in HSE06-D3(BJ), rev-vdW-DF2 and RPBE are such single points on r²SCAN+rVV10's structures, and not those methods' own minima or saddles. RPBE has no dispersion term, so can put a state that dispersion binds, as it does a large adsorbed molecule, far too high. Short launches in RPBE start each run, seed its spins, and print the charges of r²SCAN+rVV10's orbitals, which they then hold still. Their energies and forces, of which VASP can warn, aren't used. HSE06's exact exchange is on VASP's coarser grid (PRECFOCK = Fast), which by an estimate puts about 1% of such cases off by 0.02 to 0.05 eV, or over 10% of a small value.", "search": "Paths were searched with the potential PET-MAD (PET-MAD-S 1.6, learned from r²SCAN without spin), with D3(BJ) added. From 3 choices of reacting atoms it relaxed 203 poses with the bonds half made, tried to climb from 31 of them to saddles, and drove the bonds from 42 other starts, and found 4 paths, repeats included. 4 of the lowest paths were then tried in DFT. The record gives one that runs downhill from the gas if there is one, and otherwise the lowest, preferring those without side reactions. Each saddle has a negative curvature in DFT, and was followed down on both sides. A lower path, or another reaction altogether, may exist. Any barrier between the gas and the path's start wasn't searched for in DFT. Beside those counts, a second search from 40 new starts, with another learned potential, offered DFT one further path. The lowest product was also sought by a second search, from new starts. Adsorbed forms were then sought again, by 350 relaxations on PET-MAD, this time also keeping those in which a proton passes to a base. Some began on the nearby NH₂ groups, which was only tried for hydrogen halides. DFT relaxed 2 of the new forms.", "zero_point_terms": "They are harmonic, from the vibrations of 13 atoms at and around the reacting bonds, with all the others held. DFT's are from central differences of 0.03 Å, which soften the turning of an X–H, so that a free H₂'s or HF's reads up to about 200i cm⁻¹. "}, "known_errors": ["Where 17 saddles from the same search were set against experiments, mostly for small molecules on silicon and metals, r²SCAN+rVV10's energy from the gas was off by 0.38 eV on average (70% of their mean size), and too low in 16. Against seven measured activation energies of eliminations from silanes, halodisilanes and germanes in the gas, r²SCAN+rVV10 with zero-point terms was off by 0.18 eV on average (8%), and missed our mark on the changes between like reactions (0.28 eV off, or about 100% of their mean size). On those molecules ωB97M-V (7%) and CCSD(T) (5%) met our marks. The highest step of one atom's removal didn't predict the measured activation energies of eight whole etches of Si and SiO₂, and missed our mark. Three of those, all by halogens or their atoms, had a stage for which no path to a stable product was found, and the other five were off by 0.8 eV on average (about 80%). These checks, and any counts of repeated searches, are from calculations in our DFT code, another code. The quickest 26 of 28 steps that were searched afresh in both codes had the same sort of outcome, though in one a search found only a part of the path. Their r²SCAN+rVV10 barriers and other energies differed by a mean 0.018 eV (under 2%), and by at most 0.05 eV but for two reaction energies (0.13 and 0.28 eV), whose searches probably found different products. The other 2 weren't compared.", "In a random 44 steps with a whole barrier, a harder search from another seed moved that by a mean 0.04 eV (3%), and lowered no highest saddle by over 0.05 eV, but in two it found only a barrier 0.3 or 0.5 eV (5 or 48%) higher. Of eight with a partial or stray path, it lowered one by 1.05 eV (75% of those barriers' mean). Of 11 with no barrier, it gave a saddle in one. ", "Energies are electronic ones, extrapolated to no smearing, with no zero-point, thermal or entropy terms and no spin–orbit coupling. They hold for this slab and coverage, and the slab's size wasn't varied for this case.", "A lower adsorbed form may still lie nearby. "], "doubts": ["This is one patch of 1.2 nm² of one glass, whose sites differ from each other and from other patches'. Its top has tetrahedra that share an edge, which may be unusually reactive.", "Some of these results are doubtful; see the notes after them."], "reacting_bonds": {"mechanism_searched": "The reacting Si atom gains F, and the N atom from which it parts gains H. The proton goes by way of NH₃, which takes it and gives up one of its own.", "site_and_mechanism": "by a relay", "bonds_to_form": ["Si71–F104", "N106–H105", "N66–H107"], "bonds_to_break": ["F104–H105", "N106–H107", "Si71–N66"]}, "outcome": "Two saddles were found on the path.", "values": [{"quantity": "barrier, with further reactions", "definition": "The energy of saddle 1 less that of the adsorbed complex. It's the path's largest rise from a minimum to a later saddle. The path itself starts 0.28 eV above the latter, and no barrier between those two was calculated. Each method takes its own largest such value, among the sound states that it calculated, so in HSE06-D3(BJ), rev-vdW-DF2 and RPBE it's from the adsorbed complex to saddle 2. It isn't that of the equation as written, since other bonds have changed too (in saddle 1, N58–Si71 parted or parting).", "eV": {"r²SCAN+rVV10": 1.29, "HSE06-D3(BJ)": 1.4, "rev-vdW-DF2": 1.31, "RPBE": 1.55}, "agreement": "The slab's 3 methods with dispersion span 0.11 eV, or 9% of r²SCAN+rVV10's value.", "zero_point_term_to_add_eV": {"r²SCAN+rVV10": 0.02}}, {"quantity": "saddle's energy from the gas, with further reactions", "definition": "The energy of saddle 1 less that of the reactants apart. It's negative where the saddle lies below the gas's level. Each method takes its own largest such value, among the sound states that it calculated, so in HSE06-D3(BJ), rev-vdW-DF2 and RPBE it's from the reactants apart to saddle 2. It isn't that of the equation as written, since other bonds have changed too (in saddle 1, N58–Si71 parted or parting).", "eV": {"r²SCAN+rVV10": -0.29, "HSE06-D3(BJ)": -0.08, "rev-vdW-DF2": -0.19, "RPBE": 0.86}, "agreement": "The slab's 3 methods with dispersion agree on the sign, and span 0.21 eV, or 72% of r²SCAN+rVV10's value. RPBE, without dispersion, has the opposite sign to r²SCAN+rVV10.", "zero_point_term_to_add_eV": {"r²SCAN+rVV10": 0.17}}, {"quantity": "reverse barrier, with further reactions", "definition": "The energy of saddle 1 less that of intermediate 1. It's the largest such rise on the way back from the path's end. Each method takes its own largest such value, among the sound states that it calculated, so in RPBE it's from the path's end to saddle 2. It isn't that of the equation as written, since other bonds have changed too (in saddle 1, N58–Si71 parted or parting; in intermediate 1, N58–Si71 parted).", "eV": {"r²SCAN+rVV10": 0.77, "HSE06-D3(BJ)": 0.76, "rev-vdW-DF2": 0.62, "RPBE": 0.77}, "agreement": "The slab's 3 methods with dispersion span 0.15 eV, or 19% of r²SCAN+rVV10's value.", "zero_point_term_to_add_eV": {"r²SCAN+rVV10": -0.08}}, {"quantity": "largest rise, with further reactions", "definition": "Each method's own largest rise from one state to a later one, between the reactants and the products, among the states that it calculated. In r²SCAN+rVV10 it's from the adsorbed complex to saddle 1. It isn't that of the equation as written, since other bonds have changed too (in saddle 1, N58–Si71 parted or parting).", "eV": {"r²SCAN+rVV10": 1.29, "HSE06-D3(BJ)": 1.4, "rev-vdW-DF2": 1.31, "RPBE": 1.55}, "agreement": "The slab's 3 methods with dispersion span 0.11 eV, or 9% of r²SCAN+rVV10's value.", "zero_point_term_to_add_eV": {"r²SCAN+rVV10": 0.02}}, {"quantity": "adsorption energy", "definition": "The energy of the adsorbed complex less that of the reactants apart. It's negative where the gas binds, before it reacts. Only places near the reacting sites were searched.", "eV": {"r²SCAN+rVV10": -1.57, "HSE06-D3(BJ)": -1.48, "rev-vdW-DF2": -1.5, "RPBE": -0.7}, "agreement": "The slab's 3 methods with dispersion agree on the sign, and span 0.09 eV, or 6% of r²SCAN+rVV10's value. RPBE, without dispersion, has the same sign as r²SCAN+rVV10.", "zero_point_term_to_add_eV": {"r²SCAN+rVV10": 0.15}}, {"quantity": "reaction energy", "definition": "The energy of the products apart less that of the reactants apart. It's negative where the step releases energy. The surface after was relaxed from this path's end, and may not be in its lowest form.", "eV": {"r²SCAN+rVV10": -0.4, "HSE06-D3(BJ)": -0.2, "rev-vdW-DF2": -0.25, "RPBE": 0.17}, "agreement": "The slab's 3 methods with dispersion agree on the sign, and span 0.20 eV, or 50% of r²SCAN+rVV10's value. RPBE, without dispersion, has the opposite sign to r²SCAN+rVV10.", "zero_point_term_to_add_eV": {"r²SCAN+rVV10": 0.13}}, {"quantity": "reaction energy to the lowest product found", "definition": "The same equation's energy, to the lowest product of a separate search over sites and conformers, which a learned potential proposed and DFT relaxed. No path to that product was calculated. This case's series take this value. Its route or site: by a relay. In it N58 is bonded to H107, Si61 and Si41; Si71 is bonded to F104, F103, N70 and N66; F104 is bonded to Si71; H107 is bonded to N58.", "eV": {"r²SCAN+rVV10": -2.08, "HSE06-D3(BJ)": -1.93, "rev-vdW-DF2": -1.84, "RPBE": -1.58}, "agreement": "The slab's 3 methods with dispersion agree on the sign, and span 0.24 eV, or 12% of r²SCAN+rVV10's value. RPBE, without dispersion, has the same sign as r²SCAN+rVV10."}, {"quantity": "reaction energy before anything leaves", "definition": "The energy of the path's end less that of the reactants apart.", "eV": {"r²SCAN+rVV10": -0.87, "HSE06-D3(BJ)": -0.67, "rev-vdW-DF2": -0.68, "RPBE": 0.08}, "agreement": "The slab's 3 methods with dispersion agree on the sign, and span 0.20 eV, or 23% of r²SCAN+rVV10's value. RPBE, without dispersion, has the opposite sign to r²SCAN+rVV10.", "zero_point_term_to_add_eV": {"r²SCAN+rVV10": 0.2}}, {"quantity": "desorption energy of what leaves", "definition": "The energy of the products apart less that of the path's end. It includes the surface's relaxation afterwards, and no barrier to it was searched for. In r²SCAN+rVV10 its surface after the step lies 1.69 eV above the lowest product found, so a better way to the gas may need up to that much less.", "eV": {"r²SCAN+rVV10": 0.47, "HSE06-D3(BJ)": 0.47, "rev-vdW-DF2": 0.44, "RPBE": 0.09}, "agreement": "The slab's 3 methods with dispersion agree on the sign, and span 0.03 eV, or 6% of r²SCAN+rVV10's value. RPBE, without dispersion, has the same sign as r²SCAN+rVV10.", "zero_point_term_to_add_eV": {"r²SCAN+rVV10": -0.07}}], "notes": ["Where two minima follow each other on the path, the saddle between them wasn't located. They can differ in conformation or in bonding.", "No rate is given, since the barrier or the vibrations that were calculated don't support one."], "states": {"about": "All of these are r²SCAN+rVV10's, unless a key names another method. An atom's number is its place in the cell, and a bonded neighbour is any atom within about 1.3 times the sum of the covalent radii, which at a saddle can be a mere contact. Energies count from the surface before the step, with any arriving gas far away. An imaginary wavenumber is from DFT's curvature along a direction that the optimiser's model gave, so its size is roughly a lower limit. Stiff vibrations are the harmonic ones above 1300 cm⁻¹, of the atoms around the reacting bonds alone. A slab's gap and edges are those of the whole thin slab at its k-points, surface states and underside included, so they aren't the material's own. Where a molecule has no bound empty level, its LUMO is a state of its box. The dipole is the whole cell's, and is positive where its positive end is on top. Bader's charges are from VASP's smooth valence density, in basins that critic2 found, and in tests lay up to 0.23 e from those of our DFT code (about 6% of Si's, and 10% of H's). ", "in_order": [{"state": "the surface before the step", "is": "a minimum", "lengths_Å": {"Si71–N66": 1.73}, "bonded_neighbours_Å": {"N66": "Si71 1.73, Si51 1.75, Si63 1.75", "Si71": "F103 1.60, N66 1.73, N70 1.76, N58 1.78"}, "bader_charges_e": {"N66": -2.32, "Si71": 3.11}, "gap_eV": {"r²SCAN+rVV10": 3.88, "HSE06-D3(BJ)": 4.56}, "band_edges_from_the_vacuum_eV": {"r²SCAN+rVV10": {"highest_filled": -4.91, "lowest_empty": -1.03}, "HSE06-D3(BJ)": {"highest_filled": -5.57, "lowest_empty": -1.0}}, "dipole_e_Å": 0.23}, {"state": "the first arriving gas", "is": "a molecule of HF", "lengths_Å": {"F104–H105": 0.92}, "stiff_vibrations_per_cm": [4055], "bonded_neighbours_Å": {"F104": "H105 0.92", "H105": "F104 0.92"}, "bader_charges_e": {"F104": -0.77, "H105": 0.77}, "homo_lumo_gap_eV": {"r²SCAN+rVV10": 9.72, "HSE06-D3(BJ)": 10.73}}, {"state": "the second arriving gas", "is": "a molecule of NH₃", "lengths_Å": {"N106–H107": 1.01}, "stiff_vibrations_per_cm": [1663, 1665, 3449, 3570, 3574], "bonded_neighbours_Å": {"N106": "H108 1.01, H107 1.01, H109 1.01", "H107": "N106 1.01"}, "bader_charges_e": {"N106": -1.23, "H107": 0.41}, "homo_lumo_gap_eV": {"r²SCAN+rVV10": 6.21, "HSE06-D3(BJ)": 6.75}}, {"state": "the adsorbed complex", "is": "a minimum off the path, the lowest that was found with the gas whole, which may lie at another site", "energy_eV": -1.57, "lengths_Å": {"N106–H105": 1.24, "F104–H105": 1.18, "N106–H107": 1.04, "F104–H102": 1.81, "F104–H87": 1.84}, "stiff_vibrations_per_cm": [1386, 1460, 1534, 1666, 1703, 3131, 3426, 3547], "bonded_neighbours_Å": {"H87": "N68 1.03", "H102": "N100 1.02", "F104": "H105 1.18", "H105": "F104 1.18, N106 1.24", "N106": "H109 1.01, H108 1.02, H107 1.04, H105 1.24", "H107": "N106 1.04"}, "bader_charges_e": {"H87": 0.5, "H102": 0.52, "F104": -0.8, "H105": 0.64, "N106": -1.31, "H107": 0.52, "sum over the atoms from the gas": -0.03}, "gap_eV": {"r²SCAN+rVV10": 3.93, "HSE06-D3(BJ)": 4.7}, "dipole_e_Å": 0.14}, {"state": "the path's start", "is": "a minimum", "energy_eV": -1.29, "lengths_Å": {"Si71–F104": 4.23, "N106–H105": 1.45, "N66–H107": 5.29, "F104–H105": 1.03, "N106–H107": 1.03, "Si71–N66": 1.73}}, {"state": "saddle 1", "is": "a saddle", "energy_eV": -0.29, "lengths_Å": {"Si71–F104": 2.04, "N106–H105": 1.14, "N66–H107": 3.45, "F104–H105": 1.31, "N106–H107": 1.03, "Si71–N66": 1.75}, "angles_deg": {"H105–F104–Si71": 123, "N66–Si71–F104": 84, "F104–H105–N106": 175, "H107–N106–H105": 106, "N106–H107–N66": 72, "Si71–N66–H107": 108}, "imaginary_wavenumber_per_cm": 227, "stiff_vibrations_per_cm": [1513, 1545, 1662, 1709, 1802, 2824, 3286, 3547], "bonded_neighbours_Å": {"N66": "Si63 1.72, Si51 1.75, Si71 1.75", "Si71": "F103 1.61, F104 2.04, N66 1.75, N70 1.76, N58 1.99", "F104": "Si71 2.04", "H105": "N106 1.14", "N106": "H109 1.01, H107 1.03, H108 1.05, H105 1.14", "H107": "N106 1.03"}, "bader_charges_e": {"N66": -2.31, "Si71": 3.12, "F104": -0.82, "H105": 0.62, "N106": -1.37, "H107": 0.5}, "gap_eV": {"r²SCAN+rVV10": 3.59, "HSE06-D3(BJ)": 4.18}, "dipole_e_Å": 0.52}, {"state": "intermediate 1", "is": "a minimum", "energy_eV": -1.06, "lengths_Å": {"Si71–F104": 1.62, "N106–H105": 1.02, "N66–H107": 3.53, "F104–H105": 4.16, "N106–H107": 1.05, "Si71–N66": 1.72}, "bonded_neighbours_Å": {"N66": "Si71 1.72, Si51 1.76, Si63 1.76", "Si71": "F103 1.59, F104 1.62, N70 1.71, N66 1.72", "F104": "Si71 1.62", "H105": "N106 1.02", "N106": "H105 1.02, H109 1.03, H107 1.05, H108 1.08", "H107": "N106 1.05"}, "bader_charges_e": {"N66": -2.31, "Si71": 3.18, "F104": -0.87, "H105": 0.47, "N106": -1.34, "H107": 0.55}, "gap_eV": {"r²SCAN+rVV10": 3.29, "HSE06-D3(BJ)": 3.79}, "dipole_e_Å": 0.57, "other_bonds_since_the_reactants": "N58–Si71 parted"}, {"state": "intermediate 2", "is": "a minimum", "energy_eV": -0.4, "lengths_Å": {"Si71–F104": 1.68, "N106–H105": 1.01, "N66–H107": 1.9, "F104–H105": 2.74, "N106–H107": 1.05, "Si71–N66": 1.94}}, {"state": "saddle 2", "is": "a saddle", "energy_eV": -0.32, "lengths_Å": {"Si71–F104": 1.66, "N106–H105": 1.01, "N66–H107": 1.35, "F104–H105": 2.53, "N106–H107": 1.27, "Si71–N66": 2.05}, "angles_deg": {"H105–F104–Si71": 109, "N66–Si71–F104": 80, "F104–H105–N106": 88, "H107–N106–H105": 112, "N106–H107–N66": 175, "Si71–N66–H107": 95}, "imaginary_wavenumber_per_cm": 778, "stiff_vibrations_per_cm": [1557, 1587, 1667, 1692, 3252, 3402, 3566], "bonded_neighbours_Å": {"N66": "H107 1.35, Si51 1.75, Si63 1.77, Si71 2.05", "Si71": "F103 1.65, F104 1.66, N58 1.82, N70 1.82, N66 2.05", "F104": "Si71 1.66", "H105": "N106 1.01", "N106": "H105 1.01, H108 1.02, H109 1.03, H107 1.27", "H107": "N106 1.27, N66 1.35"}, "bader_charges_e": {"N66": -2.15, "Si71": 3.14, "F104": -0.86, "H105": 0.47, "N106": -1.33, "H107": 0.51}, "gap_eV": {"r²SCAN+rVV10": 3.69, "HSE06-D3(BJ)": 4.32}, "dipole_e_Å": 0.44}, {"state": "the path's end", "is": "a minimum", "energy_eV": -0.87, "lengths_Å": {"Si71–F104": 1.62, "N106–H105": 1.02, "N66–H107": 1.02, "F104–H105": 2.43, "N106–H107": 2.34, "Si71–N66": 2.59}, "stiff_vibrations_per_cm": [1648, 1677, 3356, 3426, 3507, 3562], "bonded_neighbours_Å": {"N66": "H107 1.02, Si51 1.74, Si63 1.75", "Si71": "F103 1.61, F104 1.62, N58 1.76, N70 1.78", "F104": "Si71 1.62", "H105": "N106 1.02", "N106": "H109 1.01, H105 1.02, H108 1.02", "H107": "N66 1.02"}, "bader_charges_e": {"N66": -1.98, "Si71": 3.14, "F104": -0.87, "H105": 0.42, "N106": -1.27, "H107": 0.46}, "gap_eV": {"r²SCAN+rVV10": 3.85, "HSE06-D3(BJ)": 4.51}, "dipole_e_Å": 0.33}, {"state": "the surface after the step", "is": "a minimum", "lengths_Å": {"Si71–F104": 1.62, "N66–H107": 1.02, "Si71–N66": 2.61}, "stiff_vibrations_per_cm": [3459], "bonded_neighbours_Å": {"N66": "H107 1.02, Si51 1.73, Si63 1.75", "Si71": "F103 1.61, F104 1.62, N58 1.77, N70 1.78", "F104": "Si71 1.62", "H107": "N66 1.02"}, "bader_charges_e": {"N66": -1.98, "Si71": 3.14, "F104": -0.86, "H107": 0.46}, "gap_eV": {"r²SCAN+rVV10": 3.9, "HSE06-D3(BJ)": 4.61}, "band_edges_from_the_vacuum_eV": {"r²SCAN+rVV10": {"highest_filled": -4.97, "lowest_empty": -1.07}, "HSE06-D3(BJ)": {"highest_filled": -5.62, "lowest_empty": -1.01}}, "dipole_e_Å": 0.21}, {"state": "the leaving gas", "is": "a molecule of NH₃", "lengths_Å": {"N106–H105": 1.01}, "stiff_vibrations_per_cm": [1663, 1665, 3449, 3570, 3575], "bonded_neighbours_Å": {"H105": "N106 1.01", "N106": "H105 1.01, H109 1.01, H108 1.01"}, "bader_charges_e": {"H105": 0.41, "N106": -1.22}, "homo_lumo_gap_eV": {"r²SCAN+rVV10": 6.2, "HSE06-D3(BJ)": 6.75}}]}, "structures": {"about": "Positions in Å of the reacting groups and the atoms that hold them, with the vacuum along +z. The minima and saddles are r²SCAN+rVV10's. The slab is periodic in its plane, so two bonded atoms may be printed a cell apart.", "the path's start": "Si51 3.66 2.45 11.63; N58 -0.23 1.34 12.26; Si63 1.42 4.23 12.39; N66 2.21 2.69 12.57; N70 2.34 -0.04 13.32; Si71 1.28 1.38 13.20; F103 0.82 1.71 14.69; F104 3.93 3.95 15.28; H105 4.10 4.94 15.05; N106 4.24 6.35 14.74; H107 5.20 6.62 14.47; H108 3.62 6.62 13.98; H109 3.99 6.91 15.55", "saddle 1": "Si51 3.64 2.45 11.62; N58 -0.19 1.35 12.29; Si63 1.42 4.25 12.32; N66 2.20 2.73 12.56; N70 2.34 -0.08 13.33; Si71 1.44 1.42 13.44; F103 0.51 1.70 14.72; F104 2.85 1.84 14.85; H105 3.36 3.04 15.03; N106 3.81 4.09 15.08; H107 4.69 4.05 14.55; H108 3.08 4.69 14.61; H109 3.98 4.40 16.03", "saddle 2": "Si51 3.64 2.43 11.61; N58 -0.25 1.42 12.20; Si63 1.45 4.25 12.37; N66 2.25 2.69 12.64; N70 2.34 -0.03 13.39; Si71 1.04 1.25 13.47; F103 0.07 0.34 14.44; F104 1.03 2.38 14.69; H105 3.38 2.65 15.59; N106 3.56 3.29 14.82; H107 2.93 2.94 13.77; H108 3.12 4.20 14.99; H109 4.56 3.36 14.62", "the path's end": "Si51 3.73 2.45 11.56; N58 -0.25 1.35 12.26; Si63 1.48 4.28 12.36; N66 2.37 2.80 12.57; N70 2.26 -0.10 13.43; Si71 0.84 0.97 13.59; F103 -0.14 0.20 14.61; F104 1.09 2.20 14.62; H105 3.09 2.71 15.92; N106 3.73 3.41 15.57; H107 2.75 2.86 13.52; H108 3.16 4.17 15.19; H109 4.24 3.77 16.37"}, "notes_on_the_results": {"doubts": ["Intermediate 2 lies 0.66 eV above intermediate 1. No path up to it was converged, so a higher saddle may lie there.", "By intermediate 1, N58–Si71 parted too. The equation doesn't show that, and the energies include it."]}, "run_times": ["r²SCAN+rVV10 relaxation in VASP, with the learned potential PET-MAD choosing the steps (103 atoms): 862 s on 16 vCPUs (AMD EPYC).", "r²SCAN+rVV10 single point in VASP, after a rough start in RPBE, 20 runs (103 to 109 atoms): 157 to 249 s each on 32 vCPUs (AMD EPYC, Intel Xeon).", "search for the lowest product with the learned potential PET-MAD and D3(BJ), 2 runs (105 to 109 atoms): 462 to 610 s each on 16 vCPUs (AMD EPYC).", "search for the step's paths with the learned potential PET-MAD and D3(BJ) (109 atoms): 18,480 s on 16 vCPUs (AMD EPYC).", "starts for a second search with the learned potential PET-MAD and D3(BJ) (109 atoms): 339 s on 8 vCPUs (AMD EPYC).", "searches for saddles and their ends with a learned potential, and not DFT (109 atoms): 172 s on one shared H100.", "single points on a second search's paths with the learned potential PET-MAD and D3(BJ) (109 atoms): 84 s on 4 vCPUs (AMD EPYC).", "r²SCAN+rVV10 relaxation in VASP, with the learned potential PET-MAD choosing the steps, 13 runs (103 to 109 atoms): 189 to 949 s each on 32 vCPUs (AMD EPYC, Intel Xeon).", "r²SCAN+rVV10 relaxation of a molecule in VASP, with the learned potential PET-MAD choosing the steps, 4 runs (2 to 4 atoms): 81 to 168 s each on 8 vCPUs (AMD EPYC, Intel Xeon).", "r²SCAN+rVV10 single point of a molecule in VASP, after a rough start in RPBE, 4 runs (2 to 4 atoms): 94 to 141 s each on 8 vCPUs (AMD EPYC).", "r²SCAN+rVV10 search for saddles and their ends in VASP, with the learned potential PET-MAD choosing the steps (109 atoms): 4,874 s on 32 vCPUs (AMD EPYC).", "first guesses at the step's saddles with the learned potential PET-MAD and D3(BJ) (105 atoms): 280 s on 16 vCPUs (AMD EPYC).", "relaxations with a learned potential, and not DFT (105 atoms): 45 s on one shared H100.", "checks of the proposed structures with the learned potential PET-MAD and D3(BJ) (105 atoms): 42 s on 8 vCPUs (AMD EPYC).", "rev-vdW-DF2 single point in VASP, after a rough start in RPBE, 8 runs (103 to 109 atoms): 109 to 217 s each on 16 vCPUs (AMD EPYC).", "RPBE single point in VASP, after a rough start in RPBE, 8 runs (103 to 109 atoms): 97 to 190 s each on 16 vCPUs (AMD EPYC, Intel Xeon).", "HSE06-D3(BJ) single point in VASP, after a rough start in RPBE, 8 runs (103 to 109 atoms): 173 to 333 s each on 32 vCPUs (AMD EPYC, Intel Xeon).", "rev-vdW-DF2 single point of a molecule in VASP, after a rough start in RPBE, 3 runs (2 to 4 atoms): 33 to 47 s each on 8 vCPUs (AMD EPYC).", "RPBE single point of a molecule in VASP, after a rough start in RPBE, 3 runs (2 to 4 atoms): 18 to 21 s each on 8 vCPUs (AMD EPYC).", "HSE06-D3(BJ) single point of a molecule in VASP, after a rough start in RPBE, 3 runs (2 to 4 atoms): 27 to 30 s each on 8 vCPUs (AMD EPYC).", "r²SCAN+rVV10 force constants by finite differences in VASP, 7 runs (103 to 109 atoms): 1,961 to 4,787 s each on 32 vCPUs (AMD EPYC, Intel Xeon).", "r²SCAN+rVV10 force constants by finite differences in VASP, 3 runs (2 to 4 atoms): 263 to 760 s each on 8 vCPUs (AMD EPYC).", "search for adsorbed complexes with the learned potential PET-MAD and D3(BJ), 3 runs (109 atoms): 733 to 975 s each on 16 vCPUs (AMD EPYC)."]}